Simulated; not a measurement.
{"formula": "La3Ru2Ag", "space_group": "P4/mmm", "property": "electric field gradients and quadrupole couplings", "method": {"name": "r²SCAN", "program": "dft", "known_error": "In our tests on 74 crystals, 83 quadrupole couplings of various elements lay typically 10% from the measured ones, and within 25% four times in five, though small ones can be far off."}, "notes": ["The gradients are for atoms at rest. Vzz is the tensor's principal value of largest size. A coupling is the size of eQVzz/h, for the isotope's tabulated quadrupole moment Q (Stone, IAEA, INDC(NDS)-0833, 2021). A site's number counts its element's sites in the structure's order."], "caution": "Some of these results are doubtful; see the notes after them.", "structure": {"cell": {"a": 3.529, "c": 11.628}, "sites": [["La", "1a", 0, 0, 0], ["La", "2g", 0, 0, 0.307], ["Ru", "2h", 0.5, 0.5, 0.1632], ["Ag", "1d", 0.5, 0.5, 0.5]], "relaxed_in": "r²SCAN", "starting_structure": "a calculated one from the Alexandria database"}, "values": {"sites": {"La1": {"Vzz_1e21_V_per_m2": -6.96, "asymmetry": 0.0, "Vzz_axis": "along c", "isotope": "139La", "quadrupole_coupling_size_MHz": 34.7, "highest_NQR_line_MHz": 7.43}, "La2": {"Vzz_1e21_V_per_m2": -5.25, "asymmetry": 0.0, "Vzz_axis": "along c", "isotope": "139La", "quadrupole_coupling_size_MHz": 26.2, "highest_NQR_line_MHz": 5.61}, "Ru": {"Vzz_1e21_V_per_m2": 2.59, "asymmetry": 0.0, "isotope": "101Ru", "quadrupole_coupling_size_MHz": 28.9, "highest_NQR_line_MHz": 8.66}, "Ag": {"Vzz_1e21_V_per_m2": 2.82, "asymmetry": 0.0}}}, "ground_state": {"method": "r²SCAN", "program": "dft", "energy_above_hull_meV_per_atom": 58, "magnetic_order": "none"}, "notes_on_the_results": {"notes": ["At Ru and Ag, a coarser mesh of k-points may change the gradient by up to a quarter, or by 0.04 × 10²¹ V/m² where it is small."]}, "run_times": {"this_property": ["r²SCAN single point with electric field gradients (6 atoms, 2,890 k-points): 15 s on 16 vCPUs (AMD EPYC).", "r²SCAN single point with electric field gradients (6 atoms, 1,296 k-points): 24 s on 4 vCPUs (AMD EPYC).", "Together these used 5.6 vCPU-minutes."]}}